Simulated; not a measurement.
{"formula": "LaFeGe3", "space_group": "Cmmm", "property": "relaxed structure and formation energy", "method": {"name": "r²SCAN", "program": "dft", "known_error": "On magnetic metals in our tests, it missed measured formation enthalpies by 0.08 eV per atom and volumes by 2% on average. Its competing phases and elements may have used any of our builds. Put on one zero, their energies agreed within 0.13 meV per atom in nine of ten, but about one magnetic run in fifty ended in another state."}, "notes": ["A learned potential took the relaxation's first steps, and DFT finished it. No distortion of lower symmetry was looked for, except any that an order of spins or orbitals brings, so the crystal may be unstable against one.", "The hull is built from a list of measured and predicted phases of these elements, in the same method. Most of those were relaxed by a learned potential and then loosely by DFT, which in a few left the potential's cell as it was.", "In our tests the cohesive energies of 22 transition metals missed by 0.4 eV per atom on average, and a compound carries its elements' errors in proportion.", "The states at the Fermi level are averaged over about 0.1 eV.", "A label such as Ge1 counts that element's sites, in the structure's order.", "The formation energy is relative to double hcp La, ferromagnetic bcc Fe and diamond Ge.", "r²SCAN puts the magnetic metals Cr, Fe and Co too low in energy beside many of their compounds, so one that has been made can seem unstable, most of all where that element is among its competing phases. In our tests, the formation energies of CoSb, Co₂P, Zr₂Co, HfCo₂, FeGe, FeSi and Cr₃Si lay about 0.1 to 0.2 eV per atom above measured ones, but those of Pt's alloys with Cr or Fe (CrPt₃, FePt, FePt₃ and Fe₃Pt) lay about as far below.", "r²SCAN can give a metal moments that are too large, or that the real one lacks, and can choose the wrong order."], "structure": {"cell": {"a": 4.285, "b": 21.785, "c": 4.338}, "sites": [["La", "4i", 0, 0.1683, 0], ["Fe", "4j", 0, 0.3964, 0.5], ["Ge", "4i", 0, 0.4432, 0], ["Ge", "4j", 0, 0.0567, 0.5], ["Ge", "4j", 0, 0.2854, 0.5]], "relaxed_in": "r²SCAN", "before_relaxation": {"source": "a calculated one from the Alexandria database", "space_group": "Cmmm", "cell": {"a": 4.269, "b": 21.814, "c": 4.281}, "sites": [["La", "4i", 0, 0.1685, 0], ["Fe", "4j", 0, 0.394, 0.5], ["Ge", "4i", 0, 0.4417, 0], ["Ge", "4j", 0, 0.0585, 0.5], ["Ge", "4j", 0, 0.287, 0.5]]}}, "values": {"formation_energy_eV_per_atom": -0.42, "energy_above_hull_meV_per_atom": 58, "cohesive_energy_eV_per_atom": 4.47, "band_gap_eV": 0.0, "states_at_fermi_level_per_eV_per_atom": 0.37, "unenhanced_sommerfeld_coefficient_mJ_per_K2_per_mol_of_atoms": 0.87, "density_g_per_cm3": 6.77, "volume_Å3_per_atom": 20.25, "magnetic_order": "antiferromagnetic", "kind_of_order_is_decided_in_this_method": true, "net_moment_μB_per_formula_unit": 0.0, "dimensions_of_bonding": 3, "is_polar": false, "nearest_neighbours_Å": {"Fe–Ge": 2.37, "La–Ge": 3.21}, "neighbours": {"La": "10 Ge at 3.21 to 3.35 Å and 4 Fe at 3.36 Å", "Fe": "5 Ge (2 at 2.37, 2 at 2.40 and 1 at 2.42 Å) and 4 La at 3.36 Å", "Ge1": "2 Fe at 2.40 Å, 1 Ge at 2.48 Å and 2 La at 3.24 Å [4 more Ge at 3.05 Å]", "Ge2": "2 Fe at 2.37 Å, 1 Ge at 2.47 Å and 2 La at 3.26 Å [4 more Ge at 3.05 Å]", "Ge3": "1 Fe at 2.42 Å, 2 Ge at 2.64 Å and 6 La (4 at 3.21 and 2 at 3.35 Å)"}, "lowest_mixture_of_other_formulas": [{"formula": "La6Ge11", "space_group": "P2_1/c", "share_of_atoms": 0.567, "formation_energy_eV_per_atom": -0.808, "structure_is_from": "the Materials Project"}, {"formula": "Fe3Ge", "space_group": "Pm-3m", "share_of_atoms": 0.267, "formation_energy_eV_per_atom": -0.075, "structure_is_from": "the Materials Project"}, {"formula": "Ge", "share_of_atoms": 0.167}], "energy_above_that_mixture_meV_per_atom": 58}, "measured": ["Measured on LaFeGe3 (I4mm): volume 19.01 Å³/atom (295 K, diffraction)."], "notes_on_the_results": {"notes": ["Another structure of this formula, a measured one (COD 2204979) in space group I4mm, lies 26 meV per atom below the crystal. That structure has a formation energy of −0.446 eV per atom and 19.3 Å³ per atom, and is listed with 5 atoms in its primitive cell. On its own mesh of k-points, that structure's gap is zero in r²SCAN."]}, "run_times": {"relaxation_and_ground_state": ["The learned potential PET-OMat, first guess at the structure, which DFT may not use (10 atoms): 10 s on 4 vCPUs (AMD EPYC).", "r²SCAN single point, 4 runs (10 atoms): from 28 s (270 k-points, light settings) to 61 s (240 k-points, spin-polarised, light settings) on 4 vCPUs (Intel Xeon), summing to 2.9 min.", "r²SCAN single point, 21 runs (spin-polarised): from 12 s (10 atoms, 270 k-points, light settings) to 1.7 min (20 atoms, 120 k-points, light settings) on 16 vCPUs (Intel Xeon), summing to 9.9 min.", "r²SCAN relaxation, 2 runs (spin-polarised): 26 s (20 atoms, 135 k-points, 6 steps) and 43 s (10 atoms, 243 k-points, 8 steps) on 16 vCPUs.", "r²SCAN single point with band energies (20 atoms, 240 k-points, bands at 100 k-points, spin-polarised): 1.8 min on 16 vCPUs (Intel Xeon).", "Together these used 3.6 vCPU-hours."]}}